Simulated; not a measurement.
{"formula": "Zr2Ni2AlBi", "space_group": "I-42d", "property": "refractive index and optical absorption", "method": {"name": "r²SCAN with spin–orbit coupling, by independent particles, with the shift that would give HSE06's gap without the coupling, and without excitons, local fields or phonons", "program": "dft", "known_error": "In our tests it missed 15 measured gaps of compounds of Tl, Pb or Bi by 0.4 eV on average, mostly too low, and eight refractive indices were 4% too high."}, "notes": ["Each transition is smeared by 0.1 eV, which limits how well an onset is placed.", "The onsets share the error of HSE06's gap. In our tests on eight compounds of Cr, Fe, Co or Ni without moments, HSE06's gap was always wider than the measured one, by 0.5 to 2.3 eV, about as much as it lay above plain r²SCAN's.", "The remaining notes are on the crystal's structure and ground state.", "In an intermetallic compound, boride, carbide or silicide of a transition metal, the gap in r²SCAN can be too wide as well as too narrow."], "structure": {"cell": {"a": 6.09, "c": 12.172}, "sites": [["Zr", "8c", 0, 0, 0.2425], ["Ni", "8d", 0.2361, 0.25, 0.125], ["Al", "4a", 0, 0, 0], ["Bi", "4b", 0, 0, 0.5]], "relaxed_in": "r²SCAN", "starting_structure": "a calculated one from the Open Quantum Materials Database"}, "values": {"refractive_index_at_long_wavelengths": 4.64, "electronic_permittivity": 21.5, "refractive_index_at_589_nm": 4.68, "refractive_index_at_589_nm_by_polarisation": {"across c": 4.62, "along c": 4.8}, "birefringence_at_long_wavelengths": 0.024, "birefringence_at_589_nm": 0.182, "abbe_number": null, "onset_of_direct_absorption_at_1_per_μm_eV": 0.79, "onset_above_band_gap_eV": 0.13, "onset_of_direct_absorption_at_10_per_μm_eV": 1.25, "direct_absorption_at_589_nm_per_μm": 46, "efficiency_of_an_ideal_solar_cell_0.5_μm_thick_by_direct_absorption_percent": 20.1}, "ground_state": {"method": "r²SCAN", "program": "dft", "energy_above_hull_meV_per_atom": 0, "magnetic_order": "none"}, "notes_on_the_results": {"notes": ["Every transition is moved down by 0.02 eV, which without the coupling would make the least direct gap 0.67 eV, as in HSE06. The coupling narrows r²SCAN's least direct gap by 0.01 eV, to 0.68 eV, which the shift makes 0.66 eV. It narrows r²SCAN's band gap by 0.01 eV, and the same change turns the 0.67 eV in HSE06 into 0.66 eV.", "The polarisations' onsets lie close together: their spread, from where one reaches 1 per μm to where all do, is 0.01 eV.", "Up to 8 eV, the mean ε₂, smoothed, has a peak of 24 at 3.2 eV.", "Light of 589 nm lies above the direct gap, so the index there is the real part of a complex one, which we haven't tested and which can change fast with the wavelength. The mean index doesn't rise from 656 nm to 486, where it is 4.89 and 4.48, so it has no Abbe number.", "Sunlight (AM1.5G) offers 61.1 mA/cm² above the band gap of 0.66 eV, of which a film 500 nm thick on a mirror, with no reflection at its front, absorbs 56.7. With only the radiative loss of a perfect absorber with that gap, a film's efficiency would be 20.1%.", "Without the coupling, by the same functional and shift, absorption would reach 1 per μm at 0.81 eV, which is 0.14 eV above its band gap of 0.67 eV; at 589 nm the absorption would be 47 per μm and the index 4.71; a film's efficiency would be 20.5%."]}, "run_times": {"this_property": ["r²SCAN single point (12 atoms, 75 k-points): 12 s on 4 vCPUs (AMD EPYC).", "HSE06 single point with band energies (12 atoms, 75 k-points, bands at 7 k-points): 63 s on 16 vCPUs (AMD EPYC).", "r²SCAN+SOC single point with band energies (12 atoms, 75 k-points, with a search for the band edges over many further k-points): 27 s on 16 vCPUs (AMD EPYC).", "r²SCAN+SOC ground state and band symmetries (12 atoms, 4×4×4 k-mesh): 55 s on 16 vCPUs (AMD EPYC).", "r²SCAN+SOC single point with independent-particle optics (12 atoms, 245 k-points, 6,615-point k-mesh for the optics, 170 empty bands): 52 min on 32 vCPUs (AMD EPYC).", "r²SCAN single point with independent-particle optics (12 atoms, 245 k-points, 6,615-point k-mesh for the optics, 85 empty bands): 6.4 min on 16 vCPUs (AMD EPYC).", "r²SCAN single point with independent-particle optics (12 atoms, 147 k-points, 85 empty bands): 8.6 min on 4 vCPUs (AMD EPYC).", "Together these used 30 vCPU-hours."]}}